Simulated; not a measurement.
{"formula": "La2IrGa", "space_group": "P2_1/m", "property": "optical response and colour of a metal", "method": {"name": "r²SCAN", "program": "dft", "known_error": "In our tests on 21 metals, its reflectance near 633 nm missed the measured one by 4 percentage points in the median, but by 19 to 28 in copper, TiN and AuAl₂, and in an earlier test by 38 in VN."}, "notes": ["The spectrum is that of independent particles, without local fields or spin–orbit coupling. The free electrons' damping isn't calculated, but taken as 0.1 eV. The transitions between bands are smeared by 0.1 eV, and their lifetimes, which would smooth peaks and dips, are left out.", "A reflectance is a flat surface's at normal incidence, and the colour is that of its mirror reflection in daylight. They and ε are means over polarisations. The film is free-standing and has that mean ε, and the sunlight is AM1.5G. The sphere is far smaller than the wavelength, and a value for a range is a mean over photon energy. The dip is the lowest clear local minimum from 390 to 750 nm, and its place is only rough.", "r²SCAN misplaces the f levels of La, so the transitions from or to them are unreliable.", "The lowest plasmon is taken as the first energy at which ε₁ rises through zero with an ε₂ under 2, or under 5 if that zero is sharp. The strongest peak of energy loss can lie far higher. Over 8 eV ε₁ often grazes zero, so the plasmon can be many eV wide, and another zero could have counted. Its energy hasn't been tested against measurement."], "values": {"unscreened_plasma_energy_of_free_electrons_eV": 3.24, "least_unscreened_plasma_energy_over_polarisations_eV": 2.8, "polarisation_of_plasmon_and_onset": "in the direction in which the crystal conducts best", "lowest_plasmon_eV": 12.37, "interband_onset_eV": null, "reflectance_percent": {"450 nm": 44, "550 nm": 44, "633 nm": 47, "650 nm": 50}, "permittivity_at_633_nm": {"ε1": -1.9, "ε2": 11}, "dip_in_reflectance": {"wavelength_nm": 490, "reflectance_percent": 42}, "interband_ε2": {"0.5 eV": 84, "0.75 eV": 63, "1 eV": 42, "1.25 eV": 30, "1.5 eV": 20, "2 eV": 11, "3 eV": 15, "5 eV": 7.8}, "plasmonic_quality_−ε1/ε2_at_633_nm": 0.18, "colour_CIELAB": {"L*": 72, "a*": 3, "b*": 0, "C*": 3}, "sunlight_absorbed_by_an_opaque_piece_percent": 41, "daylight_through_a_10_nm_film_percent": 35, "width_of_hyperbolic_range_eV": 0.0, "absorption_of_a_small_sphere_in_water_um2_per_um3": {"400 to 700 nm": 17, "700 to 1350 nm": 6.0}, "mean_interband_ε2_from_800_to_2500_nm": 45}, "structure": {"cell": {"a": 6.294, "b": 4.014, "c": 8.894, "beta": 110.5}, "sites": [["La", "2e", 0.1879, 0.25, 0.4063], ["La", "2e", 0.7264, 0.25, 0.9518], ["Ir", "2e", 0.1137, 0.25, 0.7913], ["Ga", "2e", 0.6548, 0.25, 0.2867]], "relaxed_in": "r²SCAN", "starting_structure": "a calculated one from the Alexandria database"}, "ground_state": {"method": "r²SCAN", "program": "dft", "energy_above_hull_meV_per_atom": 38, "magnetic_order": "none"}, "notes_on_the_results": {"notes": ["The free electrons' plasma energy is 3.24 eV (3.9 along b, 2.9 at 52° from a and 2.8 at 31° from c). The plasmon is given for light polarised in the direction in which the crystal conducts best. That polarisation's ε₁ first rises through zero at 2.52 eV, but with an ε₂ of 15 that is too damped to count as a plasmon. The lowest zero that is sharp, or has little loss, is the plasmon at 12.37 eV.", "Up to 8 eV, the mean ε₂ of the transitions between bands has a local peak of 15 at 3.0 eV. For light polarised in the direction in which the crystal conducts best, the ε₂ of the transitions between bands is already over 1 at 0.3 eV, the lowest energy that is looked at, so no onset is given. A clear window, in which it stays under 1 just above the plasmon, is looked for only where the plasmon lies under 5 eV.", "At 633 nm, by axis, ε is −6.0 + 12i along b, −1.8 + 9.6i at 40° from c and 2.0 + 10i at 20° from a. Depending on the polarisation, the reflectance runs from 39 to 58%, a contrast of 19 points.", "The absorption of a small sphere of it in water has no strong, clear peak between 0.5 and 5 eV, but rises to 69 μm² per μm³ by 5 eV. The sphere's plasmon needs ε₁ near −3.5 and a small ε₂.", "From 2.65 eV to 3.42 eV, ε₁ is negative for one polarisation and positive for another, and that is the widest of several such stretches. But to count as hyperbolic it has to be larger in size than ε₂ in both, and no such range is 0.05 eV wide. Within that stretch it comes nearest at 3.06 eV, where ε is −4.1 + 17i along b and 3.4 + 14i at 44° from a."]}, "run_times": {"this_property": ["r²SCAN single point with independent-particle optics (8 atoms, 288 k-points, 144-point k-mesh for the optics, 171 bands, k·p interpolation between the k-points): 2.5 min on 4 vCPUs (AMD EPYC)."]}}